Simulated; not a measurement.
{"formula": "Sr3La4Se8", "space_group": "C2/m", "property": "orbital make-up of the electronic states", "method": {"name": "r²SCAN+rVV10, with Löwdin's projections of the states", "program": "our DFT code", "known_error": "In our tests on 61 crystals, our DFT code and VASP agreed within 0.05 eV on a centre and 1 point on a share nine times in ten, but another choice of orbitals often changes a share by 10 to 60% of itself, and typically moves a centre by 0.1 eV, or by 0.3 for an early metal's d and 0.7 for a metal's p."}, "notes": ["Our DFT code projects the states on free atoms' orbitals, made orthogonal by Löwdin's method, and our own script averages over energy, so counts and shares are approximate.", "A shell's centre is the mean energy of the middle 80% of its filled states, over all its element's atoms, and its marks are the means around their 10% and 90% points. Its count includes its share of the bonds, so a formally empty shell has one too.", "Energies are from the Fermi level, and states are counted down to −12 eV, or −17 for La 5d and Se 4p. A shell may have gaps between its marks, so its centre is a mean and needn't be a level. Weight in a distant band can pull a mark far out, and the centre too.", "Densities of states are of both spins, and are converged to about 5%, except beside narrow peaks and in dips. Those at the Fermi level are averaged over about 0.1 eV, so beside a steep edge they take in its tail.", "The rest of the states lies in shells that aren't named, such as most elements' outer s, or in no orbital, as between the atoms. Most metals' empty p shells aren't projected on, so their neighbours' counts and shares take in part of that weight.", "The empty d shell of Sr is projected on for the shares, and not for the counts.", "The d shells of Sr and La are wide enough to take in part of the neighbours' states, so their weight in the filled states and at the Fermi level can be too high.", "The f shell of La is empty in the free atom, so its count is mixed in from other states, and its weight in the filled states and at the Fermi level depends much on the projection.", "These states are calculated without spin–orbit coupling, which would split Se 4p."], "structure": {"cell": {"a": 12.24, "b": 12.26, "c": 8.661, "beta": 134.78}, "sites": [["Sr", "2a", 0, 0, 0], ["Sr", "4e", 0.25, 0.25, 0], ["La", "2b", 0, 0.5, 0], ["La", "2d", 0, 0.5, 0.5], ["La", "4f", 0.25, 0.25, 0.5], ["Se", "4g", 0, 0.2512, 0], ["Se", "4h", 0, 0.2531, 0.5], ["Se", "4i", 0.2536, 0, 0.5041], ["Se", "4i", 0.2596, 0, 0.0115]], "relaxed_in": "r²SCAN+rVV10", "starting_structure": "a calculated one from the Alexandria database"}, "values": {"filled_shells": {"La 5d": {"electrons_per_atom": 2.0, "centre_eV": null, "lower_mark_eV": null, "upper_mark_eV": -0.3}, "La 4f": {"electrons_per_atom": 0.2, "centre_eV": -3.09, "lower_mark_eV": -4.2, "upper_mark_eV": -0.7}, "Se 4p": {"electrons_per_atom": 4.8, "centre_eV": -3.81, "lower_mark_eV": -4.8, "upper_mark_eV": -2.9}}, "states_at_the_fermi_level_per_eV_per_atom": 0.31, "mean_states_per_eV_per_atom_in_ranges_from_the_fermi_level": {"−1.5 to 0 eV": 0.089, "−0.3 to 0 eV": 0.26, "0 to 0.3 eV": 0.36, "0 to 1.5 eV": 1.78}, "shares_at_the_fermi_level_percent": {"La 5d": 64, "Sr 4d": 16, "La 4f": 9, "Se 4p": 6, "the rest": 4}, "states_at_the_fermi_level_per_eV_per_atom_of_its_element": {"Sr 4d": 0.26, "La 5d": 0.76, "La 4f": 0.11, "Se 4p": 0.038}}, "ground_state": {"method": "r²SCAN+rVV10", "program": "our DFT code", "energy_above_hull_meV_per_atom": 69, "magnetic_order": "none"}, "notes_on_the_results": {"notes": ["Part of La 5d lies far down, among the s bands, which pull its lower mark down to −10.5 eV, and can pull its centre too, which comes out at −3.86 eV, so neither is given as a value.", "Within 1.5 eV of the Fermi level the density of states, per eV and atom and averaged over about 0.1 eV, is highest (6.67) at +1.45 eV. Unaveraged, it is under 0.002, as in a gap or a very light band, from about −2.44 to −0.84 eV."]}, "run_times": {"this_property": ["Our DFT code, r²SCAN+rVV10 single point with density of states, 2 runs (15 atoms, 150 k-points, 1,100-point k-mesh for the density of states): 85 to 87 s each on 16 vCPUs (AMD EPYC).", "Of these, the runs added for the analysis of the shells (methods run: r²SCAN+rVV10) used 23 vCPU-minutes.", "Of these, the runs added for the analysis of the Fermi level (methods run: r²SCAN+rVV10) used 23 vCPU-minutes.", "A calculation may also rest on runs that weren't added for it."]}}